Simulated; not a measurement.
{"formula": "Rb2TeSe2", "space_group": "Cmc2_1", "property": "orbital make-up of the electronic states", "method": {"name": "r²SCAN+rVV10, with Löwdin's projections of the states", "program": "our DFT code", "known_error": "In our tests on 61 crystals, our DFT code and VASP agreed within 0.05 eV on a centre and 1 point on a share nine times in ten, but another choice of orbitals often changes a share by 10 to 60% of itself, and typically moves a centre by 0.1 eV, or by 0.3 for an early metal's d and 0.7 for a metal's p."}, "notes": ["Our DFT code projects the states on free atoms' orbitals, made orthogonal by Löwdin's method, and our own script averages over energy, so counts and shares are approximate.", "A shell's centre is the mean energy of the middle 80% of its filled states, over all its element's atoms, and its marks are the means around their 10% and 90% points. Its count includes its share of the bonds, so a formally empty shell has one too.", "Energies are from the valence-band top, and states are counted down to −17 eV. A shell may have gaps between its marks, so its centre is a mean and needn't be a level. Weight in a distant band can pull a mark far out, and the centre too.", "The shares of the highest filled and the lowest empty state are means over any states that are degenerate with them. Those within 0.3 eV can differ, since a flatter band nearby can outweigh that state.", "The rest of the states lies in shells that aren't named, such as most elements' outer s, or in no orbital, as between the atoms. Most metals' empty p shells aren't projected on, so their neighbours' counts and shares take in part of that weight.", "These states are calculated without spin–orbit coupling, which would split Rb 4p, Se 4p and Te 5p.", "The remaining notes are on the crystal's structure and ground state.", "Without spin–orbit coupling, a narrow gap in r²SCAN+rVV10 of a compound of Sb, Te, Hg or Tl can be too wide as well as too narrow."], "values": {"filled_shells": {"Rb 4p": {"electrons_per_atom": 6.0, "centre_eV": -10.97, "lower_mark_eV": -11.2, "upper_mark_eV": -10.7}, "Te 5s": {"electrons_per_atom": 1.8, "centre_eV": -11.1, "lower_mark_eV": -13.7, "upper_mark_eV": -7.1}, "Te 5p": {"electrons_per_atom": 4.0, "centre_eV": -2.91, "lower_mark_eV": null, "upper_mark_eV": -0.4}, "Se 4p": {"electrons_per_atom": 4.8, "centre_eV": -1.83, "lower_mark_eV": -4.4, "upper_mark_eV": -0.6}}, "shares_within_0.3_eV_of_the_valence_band_top_percent": {"Se 4p": 55, "Te 5p": 40, "Te 5s": 1, "the rest": 4}, "shares_within_0.3_eV_of_the_conduction_band_bottom_percent": {"Te 5p": 41, "Se 4p": 40, "Te 5s": 5, "the rest": 14}, "shares_of_the_highest_filled_state_percent": {"Se 4p": 51, "Te 5p": 43, "Te 5s": 2, "the rest": 3}, "shares_of_the_lowest_empty_state_percent": {"Te 5p": 42, "Se 4p": 38, "Te 5s": 6, "the rest": 14}}, "structure": {"cell": {"a": 7.917, "b": 10.927, "c": 7.972}, "sites": [["Rb", "4a", 0, 0.0767, 0], ["Rb", "4a", 0, 0.3996, 0.2], ["Te", "4a", 0, 0.279, 0.6419], ["Se", "8b", 0.2544, 0.1609, 0.3386]], "relaxed_in": "r²SCAN+rVV10", "starting_structure": "a calculated one from the Materials Cloud three-dimensional crystals database, as copied in the data set Massive Atomic Diversity"}, "ground_state": {"method": "r²SCAN+rVV10", "program": "our DFT code", "energy_above_hull_meV_per_atom": 0, "magnetic_order": "none"}, "notes_on_the_results": {"notes": ["Part of Te 5p lies far down, among the s bands, which pull its lower mark down to −6.8 eV, so that isn't given as a value.", "The highest energy at which Rb 4p holds most of the states is −10.66 eV, and the next band begins 0.30 eV above that."]}, "run_times": {"this_property": ["Our DFT code, r²SCAN+rVV10 single point with density of states (10 atoms, 4×4×4 k-mesh, 567-point k-mesh for the density of states): 40 s on 16 vCPUs (AMD EPYC)."]}}